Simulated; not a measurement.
{"formula": "RbYTe4", "space_group": "P4/nbm", "property": "relaxed structure and formation energy", "method": {"name": "r²SCAN+rVV10", "program": "dft"}, "notes": ["A learned potential took the relaxation's first steps, and DFT finished it. No distortion of lower symmetry was looked for, except any that an order of spins or orbitals brings, so the crystal may be unstable against one.", "The values with spin–orbit coupling rest on a further run, with no atom moved. All the others leave it out.", "The hull is built from a list of measured and predicted phases of these elements, in the same method. Most of those were relaxed by a learned potential and then loosely by DFT, which in a few left the potential's cell as it was.", "In our tests the cohesive energies of 22 transition metals missed by 0.4 eV per atom on average, and a compound carries its elements' errors in proportion.", "The formation energy is relative to bcc Rb, hcp Y (ferromagnetic in r²SCAN+rVV10, unlike the real metal; the moments lower that metal by about 40 meV per Y atom) and trigonal Te.", "Our list of phases has no other structure of this formula, so none was compared."], "caution": "Some of these results are doubtful; see the notes after them.", "structure": {"origin_choice": 2, "cell": {"a": 6.848, "c": 8.968}, "sites": [["Rb", "2a", 0.25, 0.25, 0], ["Y", "2b", 0.25, 0.25, 0.5], ["Te", "8m", 0.1055, 0.8945, 0.2965]], "relaxed_in": "r²SCAN+rVV10", "before_relaxation": {"source": "a calculated one from the Alexandria database", "space_group": "P4/nbm", "origin_choice": 2, "cell": {"a": 6.871, "c": 9.239}, "sites": [["Rb", "2a", 0.25, 0.25, 0], ["Y", "2b", 0.25, 0.25, 0.5], ["Te", "8m", 0.1039, 0.8961, 0.3005]]}}, "values": {"formation_energy_eV_per_atom": -1.112, "energy_above_hull_meV_per_atom": 0, "cohesive_energy_eV_per_atom": 3.64, "band_gap_eV": 0.35, "gap_is_direct": false, "least_direct_gap_eV": 1.19, "density_g_per_cm3": 5.41, "volume_Å3_per_atom": 35.05, "magnetic_order": "none", "formation_energy_with_spin_orbit_eV_per_atom": -1.105, "band_gap_with_spin_orbit_eV": 0.31, "least_direct_gap_with_spin_orbit_eV": 1.14, "dimensions_of_bonding": 3, "is_polar": false, "nearest_neighbours_Å": {"Te–Te": 2.8, "Y–Te": 3.2, "Rb–Te": 3.74}, "neighbours": {"Rb": "8 Te at 3.74 Å", "Y": "8 Te at 3.20 Å [YTe₈ square antiprism]", "Te": "1 Te at 2.80 Å, 2 Y at 3.20 Å and 2 Rb at 3.74 Å"}, "lowest_mixture_of_other_formulas": [{"formula": "RbYTe2", "space_group": "R-3m", "share_of_atoms": 0.667, "formation_energy_eV_per_atom": -1.66, "structure_is_by_analogy": true}, {"formula": "Te", "share_of_atoms": 0.333}], "energy_above_that_mixture_meV_per_atom": -6}, "notes_on_the_results": {"notes": ["With a gap as narrow as this crystal's, r²SCAN+rVV10 can put the wrong valley lowest, as it does in Ge.", "Through its 8 Te, Y shares edges with 4 Y. That count leaves out Rb.", "The relaxed crystal is itself among the listed phases, one built by analogy with a form of RbGdTe₄.", "No moments survive from a start with parallel spins.", "The band gap is indirect, from Γ to a point near k = (0.29, 0.29, 0). The least direct gap lies at Γ. Here k is in the reciprocal axes of the conventional cell.", "In r²SCAN+rVV10, a gap as narrow as this crystal's is often half the real one, or less."], "on_the_method": {"known_error": "On compounds with a large volume per atom in our tests, it missed measured formation enthalpies by 0.06 eV per atom and volumes by 1.7% on average. Its competing phases and elements may have used any of our builds. Put on one zero, their energies agreed within 0.13 meV per atom in nine of ten, but about one magnetic run in fifty ended in another state."}}, "run_times": {"relaxation_and_ground_state": ["The learned potential PET-MAD, first guess at the structure, which DFT may not use (12 atoms): 10 s on 4 vCPUs (AMD EPYC).", "r²SCAN+rVV10 single point, 5 runs (12 atoms): from 8 s (36 k-points, light settings) to 20 s (36 k-points, spin-polarised) on 4 vCPUs, summing to 64 s.", "r²SCAN+rVV10 relaxation, 2 runs (12 atoms): 11 s (96 k-points, 4 steps) and 28 s (54 k-points, 8 steps) on 16 vCPUs (Intel Xeon).", "r²SCAN+rVV10 single point with band energies (12 atoms, 64 k-points, bands at 39 k-points): 12 s on 16 vCPUs (Intel Xeon).", "r²SCAN+rVV10 single point with band energies (12 atoms, 64 k-points, bands at 10 k-points): 20 s on 4 vCPUs (Intel Xeon).", "r²SCAN+rVV10+SOC single point with band energies (12 atoms, 36 k-points, bands at 11 k-points): 18 s on 16 vCPUs (Intel Xeon).", "Together these used 25 vCPU-minutes."]}}